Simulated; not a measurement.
{"material": "Cl in Au", "family": "solutes and stacking faults in silver and gold", "design": {"metal": "Au", "solute": "Cl"}, "subject": "A solute's effect on the intrinsic stacking fault of an fcc metal", "method": "The DFT code: r²SCAN with PAW at 420 eV and Gaussian smearing of 0.2 eV, extrapolated to none. Periodic stacks of six close-packed layers of four atoms, with and without an intrinsic fault, have their atoms relaxed in a fixed cell, on a mesh of 15×15×5 k-points, or 17×17×6 in Cu. A solute's volume comes from the stress in a cube of 108 atoms, which the learned potential PET-OMat relaxes first. It has 6×6×6 k-points, or 3×3×3 where a solute off centre leaves too little symmetry, which moved three solutes' volumes by 0.3 to 0.8 Å³. Solutes from Ti to Co, Nb to Ru and Ta to Os are given a starting spin. If PET-OMat finds that a rattle lowers any stack with the solute, all four start from its rattled minima. Those stacks, and the ones with spin in Ag or Au, have 11×11×4 k-points, or 13×13×5 in Cu.", "check_against_measurements": {"summary": "Six pure metals' faults were compared with the medians of electron microscopy's values (among them Cockayne 1971, Stobbs 1971, Jenkins 1972, Carter 1977, Mills 1989 and Balk 2001), and the ratio between two of them was about 30% off. Five solutes' slopes were 1.6 mJ/m² off for each at.%, against 2.7 for predicting no change: Sn in Ag (Ruff 1967), and in Cu, where ours were all steeper, Al (Carter 1977 and others), Mn (Phil. Mag. A 56, 161, 1987), Zn (Howie 1961) and Ge (J. Phys. Soc. Japan 18 Suppl. II, 118, 1963), the last two being single alloys of 8 to 10 at.% that we set against other studies' pure Cu. A sixth, Mg in Al (Kritzinger 1967), whose measured change is within its own error, was missed by 36. Those slopes took the pure metal as the zero. After tests in thicker stacks the third layer replaced it, and the same five are then 0.95 mJ/m² off, which is no fresh test. Differences between solutes were tested only within Cu, while nothing checks a solute in Au or the added volume.", "properties": {"slope of the stacking-fault energy": {"bar": "missed, with an error of 1.6 mJ/m² on five solutes in Cu and Ag, which is just at the bar and beats the 2.7 of predicting no change, though counting an imprecise measurement in Al would make both about 15, and the slope's zero has since been changed", "least_change_taken_as_resolved": "2.4 mJ/m² per at.%"}}}, "limits": "All is at 0 K. The solute takes the place of a metal atom and lies at random, so it doesn't gather at the fault, and whether it would dissolve or precipitate isn't tested. Each solute has six images of itself two bond lengths away in its layer, with their spins parallel. The third layer is the slope's zero, which leaves out whatever the solute does from afar, as by swelling the lattice. For six solutes in Cu, five of them picked since their third layer lay far from the pure metal's value, stacks of twelve layers gave slopes within 1.0 mJ/m² of these with their own farthest layer as the zero, and within 2.6 with the pure metal as the zero. All four slopes that were checked in Cu were 0.4 to 1.2 mJ/m² too negative, so the sign of a slope smaller than that is unsure. A solute with spin starts from one state in each cell, and no lower one is sought. In the DFT code, another start lowered the unrelaxed stack with the solute beside the fault by 0.04 to 0.06 eV for Ti in Ag, by 0.02 for V in Au, and by under 0.01 for six other pairs. There 0.01 eV is 0.4 mJ/m² in the slope, so the sign of Ti's in Ag is unsure.", "values": [{"property": "volume that one dissolved atom adds", "value": 5.056, "unit": "Å³"}, {"property": "stacking-fault energy of the pure metal", "value": 32.428, "unit": "mJ/m²"}, {"property": "slope of the stacking-fault energy", "value": -3.389, "unit": "mJ/m² per at.%"}], "report": "Au is fcc here, with a = 4.124 Å and a bulk modulus of 153 GPa.\nIn the grain, Cl (in place of one Au, 12 neighbours at 2.97 Å and the next at 4.10) changes the volume by +5.06 Å³, or +29% of one Au atom's. The learned potential PET-OMat relaxed that cell, and r²SCAN's forces on it were too small to ask for a further step.\nAt 0 K, the intrinsic stacking fault of pure Au costs 32.4 mJ/m². With Cl as a quarter of the first, second or third layer from the fault, it costs 7.4, 22.4 or 36.1. In so thin a stack the solute's images can shift all three alike, so the third is taken as the zero. A random solution has the first two's differences from it on both sides of the fault, so each at.% changes the fault's energy by -3.39 mJ/m².", "cells": [{"cell": "clean grain", "dft_version": "0.2.0", "k_mesh": [6, 6, 6], "energy_eV": -1421658.4147126144, "stress_GPa": [[-0.0061, 0.0, 0.0], [0.0, -0.0061, 0.0], [0.0, 0.0, -0.0061]], "total_site_moment_bohr_magnetons": 0.0, "start_made_by": "the ideal lattice", "start_angstrom": {"symbols": ["Au", "Au", "Au", "Au", "Au", "Au", "Au", "Au", "Au", "Au", "Au", "Au", "Au", "Au", "Au", "Au", "Au", "Au", "Au", "Au", "Au", "Au", "Au", "Au", "Au", "Au", "Au", "Au", "Au", "Au", "Au", "Au", "Au", "Au", "Au", "Au", "Au", "Au", "Au", "Au", "Au", "Au", "Au", "Au", "Au", "Au", "Au", "Au", "Au", "Au", "Au", "Au", "Au", "Au", "Au", "Au", "Au", "Au", "Au", "Au", "Au", "Au", "Au", "Au", "Au", "Au", "Au", "Au", "Au", "Au", "Au", "Au", "Au", "Au", "Au", "Au", "Au", "Au", "Au", "Au", "Au", "Au", "Au", "Au", "Au", "Au", "Au", "Au", "Au", "Au", "Au", "Au", "Au", "Au", "Au", "Au", "Au", "Au", "Au", "Au", "Au", "Au", "Au", "Au", "Au", "Au", "Au", "Au"], "cell": [[12.3729, 0.0, 0.0], [0.0, 12.3729, 0.0], [0.0, 0.0, 12.3729]], "positions": [[0.0, 0.0, 0.0], [0.0, 2.06215, 2.06215], [2.06215, 0.0, 2.06215], [2.06215, 2.06215, 0.0], [0.0, 0.0, 4.1243], [0.0, 2.06215, 6.18645], [2.06215, 0.0, 6.18645], [2.06215, 2.06215, 4.1243], [0.0, 0.0, 8.2486], [0.0, 2.06215, 10.31075], [2.06215, 0.0, 10.31075], [2.06215, 2.06215, 8.2486], [0.0, 4.1243, 0.0], [0.0, 6.18645, 2.06215], [2.06215, 4.1243, 2.06215], [2.06215, 6.18645, 0.0], [0.0, 4.1243, 4.1243], [0.0, 6.18645, 6.18645], [2.06215, 4.1243, 6.18645], [2.06215, 6.18645, 4.1243], [0.0, 4.1243, 8.2486], [0.0, 6.18645, 10.31075], [2.06215, 4.1243, 10.31075], [2.06215, 6.18645, 8.2486], [0.0, 8.2486, 0.0], [0.0, 10.31075, 2.06215], [2.06215, 8.2486, 2.06215], [2.06215, 10.31075, 0.0], [0.0, 8.2486, 4.1243], [0.0, 10.31075, 6.18645], [2.06215, 8.2486, 6.18645], [2.06215, 10.31075, 4.1243], [0.0, 8.2486, 8.2486], [0.0, 10.31075, 10.31075], [2.06215, 8.2486, 10.31075], [2.06215, 10.31075, 8.2486], [4.1243, 0.0, 0.0], [4.1243, 2.06215, 2.06215], [6.18645, 0.0, 2.06215], [6.18645, 2.06215, 0.0], [4.1243, 0.0, 4.1243], [4.1243, 2.06215, 6.18645], [6.18645, 0.0, 6.18645], [6.18645, 2.06215, 4.1243], [4.1243, 0.0, 8.2486], [4.1243, 2.06215, 10.31075], [6.18645, 0.0, 10.31075], [6.18645, 2.06215, 8.2486], [4.1243, 4.1243, 0.0], [4.1243, 6.18645, 2.06215], [6.18645, 4.1243, 2.06215], [6.18645, 6.18645, 0.0], [4.1243, 4.1243, 4.1243], [4.1243, 6.18645, 6.18645], [6.18645, 4.1243, 6.18645], [6.18645, 6.18645, 4.1243], [4.1243, 4.1243, 8.2486], [4.1243, 6.18645, 10.31075], [6.18645, 4.1243, 10.31075], [6.18645, 6.18645, 8.2486], [4.1243, 8.2486, 0.0], [4.1243, 10.31075, 2.06215], [6.18645, 8.2486, 2.06215], [6.18645, 10.31075, 0.0], [4.1243, 8.2486, 4.1243], [4.1243, 10.31075, 6.18645], [6.18645, 8.2486, 6.18645], [6.18645, 10.31075, 4.1243], [4.1243, 8.2486, 8.2486], [4.1243, 10.31075, 10.31075], [6.18645, 8.2486, 10.31075], [6.18645, 10.31075, 8.2486], [8.2486, 0.0, 0.0], [8.2486, 2.06215, 2.06215], [10.31075, 0.0, 2.06215], [10.31075, 2.06215, 0.0], [8.2486, 0.0, 4.1243], [8.2486, 2.06215, 6.18645], [10.31075, 0.0, 6.18645], [10.31075, 2.06215, 4.1243], [8.2486, 0.0, 8.2486], [8.2486, 2.06215, 10.31075], [10.31075, 0.0, 10.31075], [10.31075, 2.06215, 8.2486], [8.2486, 4.1243, 0.0], [8.2486, 6.18645, 2.06215], [10.31075, 4.1243, 2.06215], [10.31075, 6.18645, 0.0], [8.2486, 4.1243, 4.1243], [8.2486, 6.18645, 6.18645], [10.31075, 4.1243, 6.18645], [10.31075, 6.18645, 4.1243], [8.2486, 4.1243, 8.2486], [8.2486, 6.18645, 10.31075], [10.31075, 4.1243, 10.31075], [10.31075, 6.18645, 8.2486], [8.2486, 8.2486, 0.0], [8.2486, 10.31075, 2.06215], [10.31075, 8.2486, 2.06215], [10.31075, 10.31075, 0.0], [8.2486, 8.2486, 4.1243], [8.2486, 10.31075, 6.18645], [10.31075, 8.2486, 6.18645], [10.31075, 10.31075, 4.1243], [8.2486, 8.2486, 8.2486], [8.2486, 10.31075, 10.31075], [10.31075, 8.2486, 10.31075], [10.31075, 10.31075, 8.2486]]}, "relaxed_by_dft_angstrom": {"symbols": ["Au", "Au", "Au", "Au", "Au", "Au", "Au", "Au", "Au", "Au", "Au", "Au", "Au", "Au", "Au", "Au", "Au", "Au", "Au", "Au", "Au", "Au", "Au", "Au", "Au", "Au", "Au", "Au", "Au", "Au", "Au", "Au", "Au", "Au", "Au", "Au", "Au", "Au", "Au", "Au", "Au", "Au", "Au", "Au", "Au", "Au", "Au", "Au", "Au", "Au", "Au", "Au", "Au", "Au", "Au", "Au", "Au", "Au", "Au", "Au", "Au", "Au", "Au", "Au", "Au", "Au", "Au", "Au", "Au", "Au", "Au", "Au", "Au", "Au", "Au", "Au", "Au", "Au", "Au", "Au", "Au", "Au", "Au", "Au", "Au", "Au", "Au", "Au", "Au", "Au", "Au", "Au", "Au", "Au", "Au", "Au", "Au", "Au", "Au", "Au", "Au", "Au", "Au", "Au", "Au", "Au", "Au", "Au"], "cell": [[12.3729, 0.0, 0.0], [0.0, 12.3729, 0.0], [0.0, 0.0, 12.3729]], "positions": [[0.0, 0.0, 0.0], [0.0, 2.06215, 2.06215], [2.06215, 0.0, 2.06215], [2.06215, 2.06215, 0.0], [0.0, 0.0, 4.1243], [0.0, 2.06215, 6.18645], [2.06215, 0.0, 6.18645], [2.06215, 2.06215, 4.1243], [0.0, 0.0, 8.2486], [0.0, 2.06215, 10.31075], [2.06215, 0.0, 10.31075], [2.06215, 2.06215, 8.2486], [0.0, 4.1243, 0.0], [0.0, 6.18645, 2.06215], [2.06215, 4.1243, 2.06215], [2.06215, 6.18645, 0.0], [0.0, 4.1243, 4.1243], [0.0, 6.18645, 6.18645], [2.06215, 4.1243, 6.18645], [2.06215, 6.18645, 4.1243], [0.0, 4.1243, 8.2486], [0.0, 6.18645, 10.31075], [2.06215, 4.1243, 10.31075], [2.06215, 6.18645, 8.2486], [0.0, 8.2486, 0.0], [0.0, 10.31075, 2.06215], [2.06215, 8.2486, 2.06215], [2.06215, 10.31075, 0.0], [0.0, 8.2486, 4.1243], [0.0, 10.31075, 6.18645], [2.06215, 8.2486, 6.18645], [2.06215, 10.31075, 4.1243], [0.0, 8.2486, 8.2486], [0.0, 10.31075, 10.31075], [2.06215, 8.2486, 10.31075], [2.06215, 10.31075, 8.2486], [4.1243, 0.0, 0.0], [4.1243, 2.06215, 2.06215], [6.18645, 0.0, 2.06215], [6.18645, 2.06215, 0.0], [4.1243, 0.0, 4.1243], [4.1243, 2.06215, 6.18645], [6.18645, 0.0, 6.18645], [6.18645, 2.06215, 4.1243], [4.1243, 0.0, 8.2486], [4.1243, 2.06215, 10.31075], [6.18645, 0.0, 10.31075], [6.18645, 2.06215, 8.2486], [4.1243, 4.1243, 0.0], [4.1243, 6.18645, 2.06215], [6.18645, 4.1243, 2.06215], [6.18645, 6.18645, 0.0], [4.1243, 4.1243, 4.1243], [4.1243, 6.18645, 6.18645], [6.18645, 4.1243, 6.18645], [6.18645, 6.18645, 4.1243], [4.1243, 4.1243, 8.2486], [4.1243, 6.18645, 10.31075], [6.18645, 4.1243, 10.31075], [6.18645, 6.18645, 8.2486], [4.1243, 8.2486, 0.0], [4.1243, 10.31075, 2.06215], [6.18645, 8.2486, 2.06215], [6.18645, 10.31075, 0.0], [4.1243, 8.2486, 4.1243], [4.1243, 10.31075, 6.18645], [6.18645, 8.2486, 6.18645], [6.18645, 10.31075, 4.1243], [4.1243, 8.2486, 8.2486], [4.1243, 10.31075, 10.31075], [6.18645, 8.2486, 10.31075], [6.18645, 10.31075, 8.2486], [8.2486, 0.0, 0.0], [8.2486, 2.06215, 2.06215], [10.31075, 0.0, 2.06215], [10.31075, 2.06215, 0.0], [8.2486, 0.0, 4.1243], [8.2486, 2.06215, 6.18645], [10.31075, 0.0, 6.18645], [10.31075, 2.06215, 4.1243], [8.2486, 0.0, 8.2486], [8.2486, 2.06215, 10.31075], [10.31075, 0.0, 10.31075], [10.31075, 2.06215, 8.2486], [8.2486, 4.1243, 0.0], [8.2486, 6.18645, 2.06215], [10.31075, 4.1243, 2.06215], [10.31075, 6.18645, 0.0], [8.2486, 4.1243, 4.1243], [8.2486, 6.18645, 6.18645], [10.31075, 4.1243, 6.18645], [10.31075, 6.18645, 4.1243], [8.2486, 4.1243, 8.2486], [8.2486, 6.18645, 10.31075], [10.31075, 4.1243, 10.31075], [10.31075, 6.18645, 8.2486], [8.2486, 8.2486, 0.0], [8.2486, 10.31075, 2.06215], [10.31075, 8.2486, 2.06215], [10.31075, 10.31075, 0.0], [8.2486, 8.2486, 4.1243], [8.2486, 10.31075, 6.18645], [10.31075, 8.2486, 6.18645], [10.31075, 10.31075, 4.1243], [8.2486, 8.2486, 8.2486], [8.2486, 10.31075, 10.31075], [10.31075, 8.2486, 10.31075], [10.31075, 10.31075, 8.2486]]}}, {"cell": "grain with one Cl", "site": "in place of one Au, 12 neighbours at 2.97 Å and the next at 4.10", "energy_from_the_grain_eV": 0.0, "k_mesh": [6, 6, 6], "energy_eV": -1409577.4750228086, "stress_GPa": [[-0.414, 0.0, -0.0], [0.0, -0.414, -0.0], [-0.0, -0.0, -0.414]], "total_site_moment_bohr_magnetons": 0.0, "start_made_by": "relaxation in the learned potential PET-OMat", "start_angstrom": {"symbols": ["Cl", "Au", "Au", "Au", "Au", "Au", "Au", "Au", "Au", "Au", "Au", "Au", "Au", "Au", "Au", "Au", "Au", "Au", "Au", "Au", "Au", "Au", "Au", "Au", "Au", "Au", "Au", "Au", "Au", "Au", "Au", "Au", "Au", "Au", "Au", "Au", "Au", "Au", "Au", "Au", "Au", "Au", "Au", "Au", "Au", "Au", "Au", "Au", "Au", "Au", "Au", "Au", "Au", "Au", "Au", "Au", "Au", "Au", "Au", "Au", "Au", "Au", "Au", "Au", "Au", "Au", "Au", "Au", "Au", "Au", "Au", "Au", "Au", "Au", "Au", "Au", "Au", "Au", "Au", "Au", "Au", "Au", "Au", "Au", "Au", "Au", "Au", "Au", "Au", "Au", "Au", "Au", "Au", "Au", "Au", "Au", "Au", "Au", "Au", "Au", "Au", "Au", "Au", "Au", "Au", "Au", "Au", "Au"], "cell": [[12.3729, 0.0, 0.0], [0.0, 12.3729, 0.0], [0.0, 0.0, 12.3729]], "positions": [[0.001142, 0.002503, 0.005775], [0.001142, 2.102235, 2.105507], [2.100874, 0.002503, 2.105507], [2.100874, 2.102235, 0.005775], [0.001142, 0.002503, 4.104794], [0.001142, 2.056439, 6.192225], [2.055077, 0.002503, 6.192225], [2.066571, 2.067933, 4.136964], [0.001142, 0.002503, 8.279657], [0.001142, 2.102235, 10.278943], [2.100874, 0.002503, 10.278943], [2.066571, 2.067933, 8.247486], [0.001142, 4.101522, 0.005775], [0.001142, 6.188953, 2.059711], [2.066571, 4.133692, 2.071205], [2.055077, 6.188953, 0.005775], [0.001142, 4.148026, 4.151298], [0.001142, 6.188953, 6.192225], [2.067248, 4.125227, 6.192225], [2.067248, 6.188953, 4.128499], [0.001142, 4.148026, 8.233152], [0.001142, 6.188953, 10.32474], [2.066571, 4.133692, 10.313246], [2.067248, 6.188953, 8.255951], [0.001142, 8.276385, 0.005775], [0.001142, 10.275671, 2.105507], [2.066571, 8.244214, 2.071205], [2.100874, 10.275671, 0.005775], [0.001142, 8.22988, 4.151298], [0.001142, 10.321468, 6.192225], [2.067248, 8.252679, 6.192225], [2.066571, 10.309974, 4.136964], [0.001142, 8.22988, 8.233152], [0.001142, 10.275671, 10.278943], [2.066571, 8.244214, 10.313246], [2.066571, 10.309974, 8.247486], [4.10016, 0.002503, 0.005775], [4.132331, 2.067933, 2.071205], [6.187592, 0.002503, 2.059711], [6.187592, 2.056439, 0.005775], [4.146664, 0.002503, 4.151298], [4.123866, 2.06861, 6.192225], [6.187592, 0.002503, 6.192225], [6.187592, 2.06861, 4.128499], [4.146664, 0.002503, 8.233152], [4.132331, 2.067933, 10.313246], [6.187592, 0.002503, 10.32474], [6.187592, 2.06861, 8.255951], [4.146664, 4.148026, 0.005775], [4.123866, 6.188953, 2.071882], [6.187592, 4.125227, 2.071882], [6.187592, 6.188953, 0.005775], [4.126891, 4.128252, 4.131524], [4.12627, 6.188953, 6.192225], [6.187592, 4.127632, 6.192225], [6.187592, 6.188953, 4.130904], [4.126891, 4.128252, 8.252926], [4.123866, 6.188953, 10.312569], [6.187592, 4.125227, 10.312569], [6.187592, 6.188953, 8.253546], [4.146664, 8.22988, 0.005775], [4.132331, 10.309974, 2.071205], [6.187592, 8.252679, 2.071882], [6.187592, 10.321468, 0.005775], [4.126891, 8.249654, 4.131524], [4.123866, 10.309297, 6.192225], [6.187592, 8.250274, 6.192225], [6.187592, 10.309297, 4.128499], [4.126891, 8.249654, 8.252926], [4.132331, 10.309974, 10.313246], [6.187592, 8.252679, 10.312569], [6.187592, 10.309297, 8.255951], [8.275023, 0.002503, 0.005775], [8.242853, 2.067933, 2.071205], [10.274309, 0.002503, 2.105507], [10.274309, 2.102235, 0.005775], [8.228519, 0.002503, 4.151298], [8.251317, 2.06861, 6.192225], [10.320106, 0.002503, 6.192225], [10.308612, 2.067933, 4.136964], [8.228519, 0.002503, 8.233152], [8.242853, 2.067933, 10.313246], [10.274309, 0.002503, 10.278943], [10.308612, 2.067933, 8.247486], [8.228519, 4.148026, 0.005775], [8.251317, 6.188953, 2.071882], [10.308612, 4.133692, 2.071205], [10.320106, 6.188953, 0.005775], [8.248292, 4.128252, 4.131524], [8.248913, 6.188953, 6.192225], [10.307935, 4.125227, 6.192225], [10.307935, 6.188953, 4.128499], [8.248292, 4.128252, 8.252926], [8.251317, 6.188953, 10.312569], [10.308612, 4.133692, 10.313246], [10.307935, 6.188953, 8.255951], [8.228519, 8.22988, 0.005775], [8.242853, 10.309974, 2.071205], [10.308612, 8.244214, 2.071205], [10.274309, 10.275671, 0.005775], [8.248292, 8.249654, 4.131524], [8.251317, 10.309297, 6.192225], [10.307935, 8.252679, 6.192225], [10.308612, 10.309974, 4.136964], [8.248292, 8.249654, 8.252926], [8.242853, 10.309974, 10.313246], [10.308612, 8.244214, 10.313246], [10.308612, 10.309974, 8.247486]]}, "relaxed_by_dft_angstrom": {"symbols": ["Cl", "Au", "Au", "Au", "Au", "Au", "Au", "Au", "Au", "Au", "Au", "Au", "Au", "Au", "Au", "Au", "Au", "Au", "Au", "Au", "Au", "Au", "Au", "Au", "Au", "Au", "Au", "Au", "Au", "Au", "Au", "Au", "Au", "Au", "Au", "Au", "Au", "Au", "Au", "Au", "Au", "Au", "Au", "Au", "Au", "Au", "Au", "Au", "Au", "Au", "Au", "Au", "Au", "Au", "Au", "Au", "Au", "Au", "Au", "Au", "Au", "Au", "Au", "Au", "Au", "Au", "Au", "Au", "Au", "Au", "Au", "Au", "Au", "Au", "Au", "Au", "Au", "Au", "Au", "Au", "Au", "Au", "Au", "Au", "Au", "Au", "Au", "Au", "Au", "Au", "Au", "Au", "Au", "Au", "Au", "Au", "Au", "Au", "Au", "Au", "Au", "Au", "Au", "Au", "Au", "Au", "Au", "Au"], "cell": [[12.3729, 0.0, 0.0], [0.0, 12.3729, 0.0], [0.0, 0.0, 12.3729]], "positions": [[0.001142, 0.002503, 0.005775], [0.001142, 2.102235, 2.105507], [2.100874, 0.002503, 2.105507], [2.100874, 2.102235, 0.005775], [0.001142, 0.002503, 4.104794], [0.001142, 2.056439, 6.192225], [2.055077, 0.002503, 6.192225], [2.066571, 2.067933, 4.136964], [0.001142, 0.002503, 8.279657], [0.001142, 2.102235, 10.278943], [2.100874, 0.002503, 10.278943], [2.066571, 2.067933, 8.247486], [0.001142, 4.101522, 0.005775], [0.001142, 6.188953, 2.059711], [2.066571, 4.133692, 2.071205], [2.055077, 6.188953, 0.005775], [0.001142, 4.148026, 4.151298], [0.001142, 6.188953, 6.192225], [2.067248, 4.125227, 6.192225], [2.067248, 6.188953, 4.128499], [0.001142, 4.148026, 8.233152], [0.001142, 6.188953, 10.32474], [2.066571, 4.133692, 10.313246], [2.067248, 6.188953, 8.255951], [0.001142, 8.276385, 0.005775], [0.001142, 10.275671, 2.105507], [2.066571, 8.244214, 2.071205], [2.100874, 10.275671, 0.005775], [0.001142, 8.22988, 4.151298], [0.001142, 10.321468, 6.192225], [2.067248, 8.252679, 6.192225], [2.066571, 10.309974, 4.136964], [0.001142, 8.22988, 8.233152], [0.001142, 10.275671, 10.278943], [2.066571, 8.244214, 10.313246], [2.066571, 10.309974, 8.247486], [4.10016, 0.002503, 0.005775], [4.132331, 2.067933, 2.071205], [6.187592, 0.002503, 2.059711], [6.187592, 2.056439, 0.005775], [4.146665, 0.002503, 4.151298], [4.123866, 2.06861, 6.192225], [6.187592, 0.002503, 6.192225], [6.187592, 2.06861, 4.128499], [4.146665, 0.002503, 8.233152], [4.132331, 2.067933, 10.313246], [6.187592, 0.002503, 10.32474], [6.187592, 2.06861, 8.255951], [4.146665, 4.148026, 0.005775], [4.123866, 6.188953, 2.071882], [6.187592, 4.125227, 2.071882], [6.187592, 6.188953, 0.005775], [4.126891, 4.128252, 4.131524], [4.126271, 6.188953, 6.192225], [6.187592, 4.127632, 6.192225], [6.187592, 6.188953, 4.130904], [4.126891, 4.128252, 8.252926], [4.123866, 6.188953, 10.312569], [6.187592, 4.125227, 10.312569], [6.187592, 6.188953, 8.253546], [4.146665, 8.22988, 0.005775], [4.132331, 10.309974, 2.071205], [6.187592, 8.252679, 2.071882], [6.187592, 10.321468, 0.005775], [4.126891, 8.249654, 4.131524], [4.123866, 10.309297, 6.192225], [6.187592, 8.250274, 6.192225], [6.187592, 10.309297, 4.128499], [4.126891, 8.249654, 8.252926], [4.132331, 10.309974, 10.313246], [6.187592, 8.252679, 10.312569], [6.187592, 10.309297, 8.255951], [8.275023, 0.002503, 0.005775], [8.242853, 2.067933, 2.071205], [10.27431, 0.002503, 2.105507], [10.27431, 2.102235, 0.005775], [8.228519, 0.002503, 4.151298], [8.251318, 2.06861, 6.192225], [10.320106, 0.002503, 6.192225], [10.308612, 2.067933, 4.136964], [8.228519, 0.002503, 8.233152], [8.242853, 2.067933, 10.313246], [10.27431, 0.002503, 10.278943], [10.308612, 2.067933, 8.247486], [8.228519, 4.148026, 0.005775], [8.251318, 6.188953, 2.071882], [10.308612, 4.133692, 2.071205], [10.320106, 6.188953, 0.005775], [8.248293, 4.128252, 4.131524], [8.248913, 6.188953, 6.192225], [10.307935, 4.125227, 6.192225], [10.307935, 6.188953, 4.128499], [8.248293, 4.128252, 8.252926], [8.251318, 6.188953, 10.312569], [10.308612, 4.133692, 10.313246], [10.307935, 6.188953, 8.255951], [8.228519, 8.22988, 0.005775], [8.242853, 10.309974, 2.071205], [10.308612, 8.244214, 2.071205], [10.27431, 10.275671, 0.005775], [8.248293, 8.249654, 4.131524], [8.251318, 10.309297, 6.192225], [10.307935, 8.252679, 6.192225], [10.308612, 10.309974, 4.136964], [8.248293, 8.249654, 8.252926], [8.242853, 10.309974, 10.313246], [10.308612, 8.244214, 10.313246], [10.308612, 10.309974, 8.247486]]}}, {"cell": "close-packed stack, pure, with no fault", "dft_version": "0.2.0", "k_mesh": [15, 15, 5], "energy_eV": -315924.10330173257, "stress_GPa": [[-0.015, 0.0, -0.0], [0.0, -0.015, -0.0], [-0.0, -0.0, -0.097]], "total_site_moment_bohr_magnetons": 0.0, "start_made_by": "the ideal lattice", "start_angstrom": {"symbols": ["Au", "Au", "Au", "Au", "Au", "Au", "Au", "Au", "Au", "Au", "Au", "Au", "Au", "Au", "Au", "Au", "Au", "Au", "Au", "Au", "Au", "Au", "Au", "Au"], "cell": [[5.832217, -0.0, -0.0], [2.916108, 5.050848, -0.0], [0.0, -0.0, 14.285955]], "positions": [[0.0, 0.0, 0.0], [1.458054, 2.525424, -0.0], [2.916108, -0.0, -0.0], [4.374163, 2.525424, -0.0], [1.458054, 0.841808, 2.380993], [2.916108, 3.367232, 2.380993], [4.374163, 0.841808, 2.380993], [5.832217, 3.367232, 2.380993], [2.916108, 1.683616, 4.761985], [4.374163, 4.20904, 4.761985], [5.832217, 1.683616, 4.761985], [7.290271, 4.20904, 4.761985], [4.374163, 2.525424, 7.142978], [2.916108, -0.0, 7.142978], [1.458054, 2.525424, 7.142978], [-0.0, -0.0, 7.142978], [5.832217, 3.367232, 9.52397], [4.374163, 0.841808, 9.52397], [2.916108, 3.367232, 9.52397], [1.458054, 0.841808, 9.52397], [7.290271, 4.20904, 11.904963], [5.832217, 1.683616, 11.904963], [4.374163, 4.20904, 11.904963], [2.916108, 1.683616, 11.904963]]}, "relaxed_by_dft_angstrom": {"symbols": ["Au", "Au", "Au", "Au", "Au", "Au", "Au", "Au", "Au", "Au", "Au", "Au", "Au", "Au", "Au", "Au", "Au", "Au", "Au", "Au", "Au", "Au", "Au", "Au"], "cell": [[5.832217, 0.0, 0.0], [2.916108, 5.050848, 0.0], [0.0, 0.0, 14.285955]], "positions": [[0.0, 0.0, 0.0], [1.458054, 2.525424, 0.0], [2.916109, 0.0, 0.0], [4.374163, 2.525424, 0.0], [1.458054, 0.841808, 2.380993], [2.916108, 3.367232, 2.380993], [4.374163, 0.841808, 2.380993], [5.832217, 3.367232, 2.380993], [2.916108, 1.683616, 4.761985], [4.374162, 4.20904, 4.761985], [5.832217, 1.683616, 4.761985], [7.290271, 4.20904, 4.761985], [4.374163, 2.525424, 7.142978], [2.916109, 0.0, 7.142978], [1.458054, 2.525424, 7.142978], [0.0, 0.0, 7.142978], [5.832217, 3.367232, 9.52397], [4.374163, 0.841808, 9.52397], [2.916108, 3.367232, 9.52397], [1.458054, 0.841808, 9.52397], [7.290271, 4.20904, 11.904963], [5.832217, 1.683616, 11.904963], [4.374162, 4.20904, 11.904963], [2.916108, 1.683616, 11.904963]]}}, {"cell": "close-packed stack, pure, with a fault", "dft_version": "0.2.0", "k_mesh": [15, 15, 5], "energy_eV": -315924.04367956345, "stress_GPa": [[0.1428, 0.0055, 0.0061], [0.0055, 0.1492, -0.0035], [0.0061, -0.0035, -0.6227]], "total_site_moment_bohr_magnetons": 0.0, "start_made_by": "the ideal lattice", "start_angstrom": {"symbols": ["Au", "Au", "Au", "Au", "Au", "Au", "Au", "Au", "Au", "Au", "Au", "Au", "Au", "Au", "Au", "Au", "Au", "Au", "Au", "Au", "Au", "Au", "Au", "Au"], "cell": [[5.832217, -0.0, -0.0], [2.916108, 5.050848, -0.0], [-1.458054, 0.841808, 14.285955]], "positions": [[0.0, 0.0, 0.0], [1.458054, 2.525424, -0.0], [2.916108, -0.0, -0.0], [4.374163, 2.525424, -0.0], [1.458054, 0.841808, 2.380993], [2.916108, 3.367232, 2.380993], [4.374163, 0.841808, 2.380993], [5.832217, 3.367232, 2.380993], [2.916108, 1.683616, 4.761985], [4.374163, 4.20904, 4.761985], [5.832217, 1.683616, 4.761985], [7.290271, 4.20904, 4.761985], [4.374163, 2.525424, 7.142978], [5.832217, 5.050848, 7.142978], [1.458054, 2.525424, 7.142978], [2.916108, 5.050848, 7.142978], [5.832217, 3.367232, 9.52397], [4.374163, 0.841808, 9.52397], [2.916108, 3.367232, 9.52397], [1.458054, 0.841808, 9.52397], [1.458054, 4.20904, 11.904963], [0.0, 1.683616, 11.904963], [4.374163, 4.20904, 11.904963], [2.916108, 1.683616, 11.904963]]}, "relaxed_by_dft_angstrom": {"symbols": ["Au", "Au", "Au", "Au", "Au", "Au", "Au", "Au", "Au", "Au", "Au", "Au", "Au", "Au", "Au", "Au", "Au", "Au", "Au", "Au", "Au", "Au", "Au", "Au"], "cell": [[5.832217, 0.0, 0.0], [2.916108, 5.050848, 0.0], [-1.458054, 0.841808, 14.285955]], "positions": [[-7.6e-05, 4.4e-05, 0.008715], [1.457978, 2.525468, 0.008715], [2.916033, 4.4e-05, 0.008715], [4.374087, 2.525468, 0.008715], [1.45807, 0.841799, 2.394103], [2.916124, 3.367223, 2.394103], [4.374178, 0.841799, 2.394103], [5.832232, 3.367223, 2.394103], [2.916099, 1.683621, 4.766628], [4.374153, 4.209045, 4.766628], [5.832208, 1.683621, 4.766628], [7.290262, 4.209045, 4.766628], [4.374172, 2.525419, 7.138335], [5.832226, 5.050843, 7.138335], [1.458063, 2.525419, 7.138335], [2.916117, 5.050843, 7.138335], [5.832201, 3.367241, 9.51086], [4.374147, 0.841817, 9.51086], [2.916093, 3.367241, 9.51086], [1.458039, 0.841817, 9.51086], [1.45813, 4.208996, 11.896248], [7.6e-05, 1.683572, 11.896248], [4.374238, 4.208996, 11.896248], [2.916184, 1.683572, 11.896248]]}}, {"cell": "close-packed stack, one Cl, with no fault", "k_mesh": [15, 15, 5], "energy_eV": -303843.12744991784, "stress_GPa": [[0.2001, 0.0, 0.0], [0.0, 0.2001, 0.0], [0.0, 0.0, 0.719]], "total_site_moment_bohr_magnetons": 0.0, "start_made_by": "the ideal lattice", "start_angstrom": {"symbols": ["Cl", "Au", "Au", "Au", "Au", "Au", "Au", "Au", "Au", "Au", "Au", "Au", "Au", "Au", "Au", "Au", "Au", "Au", "Au", "Au", "Au", "Au", "Au", "Au"], "cell": [[5.856258, 0.0, -0.0], [2.928129, 5.071669, -0.0], [0.0, 0.0, 14.344845]], "positions": [[0.0, 0.0, 0.0], [1.464065, 2.535834, -0.0], [2.928129, 0.0, -0.0], [4.392194, 2.535834, -0.0], [1.464065, 0.845278, 2.390807], [2.928129, 3.381112, 2.390807], [4.392194, 0.845278, 2.390807], [5.856258, 3.381112, 2.390807], [2.928129, 1.690556, 4.781615], [4.392194, 4.22639, 4.781615], [5.856258, 1.690556, 4.781615], [7.320323, 4.22639, 4.781615], [4.392194, 2.535834, 7.172422], [2.928129, 0.0, 7.172422], [1.464065, 2.535834, 7.172422], [0.0, 0.0, 7.172422], [5.856258, 3.381112, 9.56323], [4.392194, 0.845278, 9.56323], [2.928129, 3.381112, 9.56323], [1.464065, 0.845278, 9.56323], [7.320323, 4.22639, 11.954037], [5.856258, 1.690556, 11.954037], [4.392194, 4.22639, 11.954037], [2.928129, 1.690556, 11.954037]]}, "relaxed_by_dft_angstrom": {"symbols": ["Cl", "Au", "Au", "Au", "Au", "Au", "Au", "Au", "Au", "Au", "Au", "Au", "Au", "Au", "Au", "Au", "Au", "Au", "Au", "Au", "Au", "Au", "Au", "Au"], "cell": [[5.856258, 0.0, 0.0], [2.928129, 5.071669, 0.0], [0.0, 0.0, 14.344845]], "positions": [[0.0, -0.0, -0.0], [1.464065, 2.535834, -0.0], [2.928129, -0.0, -0.0], [4.392194, 2.535834, -0.0], [1.483413, 0.856449, 2.449134], [2.928129, 3.35877, 2.449134], [4.372845, 0.856449, 2.449134], [5.856258, 3.381112, 2.343195], [2.928129, 1.690556, 4.847645], [4.397603, 4.223267, 4.783965], [5.856258, 1.696802, 4.783965], [7.314914, 4.223267, 4.783965], [4.392194, 2.535834, 7.172422], [2.928129, -0.0, 7.172422], [1.464065, 2.535834, 7.172422], [0.0, -0.0, 7.172422], [5.856258, 3.381112, 9.497199], [4.386785, 0.848401, 9.56088], [2.928129, 3.374866, 9.56088], [1.469474, 0.848401, 9.56088], [7.300974, 4.21522, 11.895711], [5.856258, 1.712898, 11.895711], [4.411542, 4.21522, 11.895711], [2.928129, 1.690556, 12.00165]]}}, {"cell": "close-packed stack, one Cl in layer 1 from a fault", "k_mesh": [15, 15, 5], "energy_eV": -303843.1137327399, "stress_GPa": [[0.2835, -0.0172, -0.0472], [-0.0172, 0.2635, 0.0272], [-0.0472, 0.0272, 0.321]], "total_site_moment_bohr_magnetons": 0.0, "start_made_by": "the ideal lattice", "start_angstrom": {"symbols": ["Cl", "Au", "Au", "Au", "Au", "Au", "Au", "Au", "Au", "Au", "Au", "Au", "Au", "Au", "Au", "Au", "Au", "Au", "Au", "Au", "Au", "Au", "Au", "Au"], "cell": [[5.856258, 0.0, -0.0], [2.928129, 5.071669, -0.0], [-1.464065, 0.845278, 14.344845]], "positions": [[0.0, 0.0, 0.0], [1.464065, 2.535834, -0.0], [2.928129, 0.0, -0.0], [4.392194, 2.535834, -0.0], [1.464065, 0.845278, 2.390807], [2.928129, 3.381112, 2.390807], [4.392194, 0.845278, 2.390807], [5.856258, 3.381112, 2.390807], [2.928129, 1.690556, 4.781615], [4.392194, 4.22639, 4.781615], [5.856258, 1.690556, 4.781615], [7.320323, 4.22639, 4.781615], [4.392194, 2.535834, 7.172422], [5.856258, 5.071669, 7.172422], [1.464065, 2.535834, 7.172422], [2.928129, 5.071669, 7.172422], [5.856258, 3.381112, 9.56323], [4.392194, 0.845278, 9.56323], [2.928129, 3.381112, 9.56323], [1.464065, 0.845278, 9.56323], [1.464065, 4.22639, 11.954037], [0.0, 1.690556, 11.954037], [4.392194, 4.22639, 11.954037], [2.928129, 1.690556, 11.954037]]}, "relaxed_by_dft_angstrom": {"symbols": ["Cl", "Au", "Au", "Au", "Au", "Au", "Au", "Au", "Au", "Au", "Au", "Au", "Au", "Au", "Au", "Au", "Au", "Au", "Au", "Au", "Au", "Au", "Au", "Au"], "cell": [[5.856258, 0.0, 0.0], [2.928129, 5.071669, 0.0], [-1.464065, 0.845278, 14.344845]], "positions": [[0.004859, -0.002806, -0.123405], [1.485824, 2.523271, 0.03359], [2.929629, 0.024702, 0.037449], [4.371551, 2.522185, 0.037449], [1.472144, 0.852807, 2.449812], [2.925648, 3.370351, 2.449812], [4.377841, 0.853564, 2.455525], [5.855521, 3.381538, 2.354854], [2.922641, 1.693725, 4.858059], [4.395611, 4.224418, 4.783032], [5.855599, 1.696383, 4.786764], [7.314947, 4.224048, 4.786764], [4.399187, 2.537708, 7.171731], [5.858132, 5.064676, 7.171731], [1.456447, 2.540232, 7.181997], [2.927016, 5.072311, 7.168721], [5.83968, 3.390684, 9.543139], [4.391357, 0.845761, 9.549513], [2.94366, 3.386272, 9.536106], [1.467361, 0.829247, 9.536106], [1.467451, 4.192972, 11.883104], [0.030634, 1.704332, 11.883104], [4.392536, 4.226192, 12.017842], [2.90234, 1.705445, 11.895644]]}}, {"cell": "close-packed stack, one Cl in layer 2 from a fault", "k_mesh": [15, 15, 5], "energy_eV": -303843.08597719827, "stress_GPa": [[0.3454, 0.0089, -0.0112], [0.0089, 0.3557, 0.0065], [-0.0112, 0.0065, 0.2286]], "total_site_moment_bohr_magnetons": 0.0, "start_made_by": "the ideal lattice", "start_angstrom": {"symbols": ["Au", "Au", "Au", "Au", "Cl", "Au", "Au", "Au", "Au", "Au", "Au", "Au", "Au", "Au", "Au", "Au", "Au", "Au", "Au", "Au", "Au", "Au", "Au", "Au"], "cell": [[5.856258, 0.0, -0.0], [2.928129, 5.071669, -0.0], [-1.464065, 0.845278, 14.344845]], "positions": [[0.0, 0.0, 0.0], [1.464065, 2.535834, -0.0], [2.928129, 0.0, -0.0], [4.392194, 2.535834, -0.0], [1.464065, 0.845278, 2.390807], [2.928129, 3.381112, 2.390807], [4.392194, 0.845278, 2.390807], [5.856258, 3.381112, 2.390807], [2.928129, 1.690556, 4.781615], [4.392194, 4.22639, 4.781615], [5.856258, 1.690556, 4.781615], [7.320323, 4.22639, 4.781615], [4.392194, 2.535834, 7.172422], [5.856258, 5.071669, 7.172422], [1.464065, 2.535834, 7.172422], [2.928129, 5.071669, 7.172422], [5.856258, 3.381112, 9.56323], [4.392194, 0.845278, 9.56323], [2.928129, 3.381112, 9.56323], [1.464065, 0.845278, 9.56323], [1.464065, 4.22639, 11.954037], [0.0, 1.690556, 11.954037], [4.392194, 4.22639, 11.954037], [2.928129, 1.690556, 11.954037]]}, "relaxed_by_dft_angstrom": {"symbols": ["Au", "Au", "Au", "Au", "Cl", "Au", "Au", "Au", "Au", "Au", "Au", "Au", "Au", "Au", "Au", "Au", "Au", "Au", "Au", "Au", "Au", "Au", "Au", "Au"], "cell": [[5.856258, 0.0, 0.0], [2.928129, 5.071669, 0.0], [-1.464065, 0.845278, 14.344845]], "positions": [[-0.030267, -0.014795, -0.042646], [1.461744, 2.569443, -0.042646], [2.957225, -0.016799, -0.058282], [4.390218, 2.536975, 0.052653], [1.470433, 0.841601, 2.29277], [2.932044, 3.378852, 2.42585], [4.394667, 0.848017, 2.423577], [5.855123, 3.377601, 2.423577], [2.941793, 1.697257, 4.834039], [4.393223, 4.211207, 4.834039], [5.843006, 1.698207, 4.837948], [7.321464, 4.225731, 4.753332], [4.392453, 2.535685, 7.241163], [5.860187, 5.069401, 7.170462], [1.463999, 2.538044, 7.170923], [2.926183, 5.070621, 7.170923], [5.863005, 3.385175, 9.561266], [4.392049, 0.837404, 9.561266], [2.918677, 3.386569, 9.544706], [1.463212, 0.84577, 9.559016], [1.474748, 4.220222, 11.938093], [-0.004525, 1.693168, 11.948589], [4.377674, 4.216672, 11.923912], [2.929286, 1.707989, 11.923912]]}}, {"cell": "close-packed stack, one Cl in layer 3 from a fault", "k_mesh": [15, 15, 5], "energy_eV": -303843.0605877406, "stress_GPa": [[0.387, 0.0119, -0.008], [0.0119, 0.4008, 0.0046], [-0.008, 0.0046, 0.0708]], "total_site_moment_bohr_magnetons": 0.0, "start_made_by": "the ideal lattice", "start_angstrom": {"symbols": ["Au", "Au", "Au", "Au", "Au", "Au", "Au", "Au", "Cl", "Au", "Au", "Au", "Au", "Au", "Au", "Au", "Au", "Au", "Au", "Au", "Au", "Au", "Au", "Au"], "cell": [[5.856258, 0.0, -0.0], [2.928129, 5.071669, -0.0], [-1.464065, 0.845278, 14.344845]], "positions": [[0.0, 0.0, 0.0], [1.464065, 2.535834, -0.0], [2.928129, 0.0, -0.0], [4.392194, 2.535834, -0.0], [1.464065, 0.845278, 2.390807], [2.928129, 3.381112, 2.390807], [4.392194, 0.845278, 2.390807], [5.856258, 3.381112, 2.390807], [2.928129, 1.690556, 4.781615], [4.392194, 4.22639, 4.781615], [5.856258, 1.690556, 4.781615], [7.320323, 4.22639, 4.781615], [4.392194, 2.535834, 7.172422], [5.856258, 5.071669, 7.172422], [1.464065, 2.535834, 7.172422], [2.928129, 5.071669, 7.172422], [5.856258, 3.381112, 9.56323], [4.392194, 0.845278, 9.56323], [2.928129, 3.381112, 9.56323], [1.464065, 0.845278, 9.56323], [1.464065, 4.22639, 11.954037], [0.0, 1.690556, 11.954037], [4.392194, 4.22639, 11.954037], [2.928129, 1.690556, 11.954037]]}, "relaxed_by_dft_angstrom": {"symbols": ["Au", "Au", "Au", "Au", "Au", "Au", "Au", "Au", "Cl", "Au", "Au", "Au", "Au", "Au", "Au", "Au", "Au", "Au", "Au", "Au", "Au", "Au", "Au", "Au"], "cell": [[5.856258, 0.0, 0.0], [2.928129, 5.071669, 0.0], [-1.464065, 0.845278, 14.344845]], "positions": [[0.005312, -0.003067, -0.068937], [1.464405, 2.535638, 0.008184], [2.930363, -0.004666, 0.012343], [4.397351, 2.536233, 0.012343], [1.444708, 0.834041, 2.349346], [2.928183, 3.403494, 2.349346], [4.415835, 0.831629, 2.344458], [5.856965, 3.380704, 2.449132], [2.929375, 1.689837, 4.781405], [4.391753, 4.226645, 4.784371], [5.857253, 1.690733, 4.786671], [7.320666, 4.22544, 4.786671], [4.409865, 2.548433, 7.219348], [5.854183, 5.050065, 7.219348], [1.440965, 2.549171, 7.229878], [2.927748, 5.071889, 7.124065], [5.845775, 3.387164, 9.62128], [4.394951, 0.843686, 9.545323], [2.928562, 3.388, 9.554043], [1.458316, 0.841459, 9.554043], [1.471709, 4.225379, 11.937472], [0.004698, 1.684441, 11.937472], [4.38603, 4.229949, 11.972371], [2.922646, 1.693721, 11.938471]]}}], "run_times": ["r²SCAN equation of state in the DFT code (1 atoms): 14 s on 16 vCPUs (Intel Xeon).", "vibrations with the learned potential PET-OMat (108 atoms): 68 s on 16 vCPUs (Intel Xeon).", "search for sites, and vibrations, with the learned potential PET-OMat (108 atoms): 125 s on 16 vCPUs (AMD EPYC).", "r²SCAN relaxation, 4 runs (24 to 108 atoms): 36 to 573 s each on 16 vCPUs (AMD EPYC, Intel Xeon).", "r²SCAN relaxation, 4 runs (24 atoms): 57 to 604 s each on 60 vCPUs (AMD EPYC).", "search for states of lower symmetry with the learned potential PET-OMat (24 atoms): 18 s on 16 vCPUs (Intel Xeon)."]}